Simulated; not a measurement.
{"formula": "OsOBr2", "space_group": "Immm", "property": "band gap", "method": {"name": "HSE06, without phonons or spin–orbit coupling", "program": "dft", "known_error": "In our one test on a magnet of a 4d or 5d metal HSE06's gap was about 2 eV wider than the measured one, and in 44 magnetic insulators of 3d metals it missed by 0.7 eV on average."}, "notes": ["Whether the gap is direct is judged in the zone of the magnetic cell, which is twice as large as the crystal's primitive cell and folds its bands.", "HSE06 with spin–orbit coupling isn't set up here for magnets.", "Spin–orbit coupling, which is left out, may change this gap.", "An atomic sphere holds only a third to three quarters of a 4d or 5d ion's spin.", "The remaining notes are on the crystal's structure and ground state.", "r²SCAN+rVV10 can choose the wrong magnetic order, or give one to a crystal that really has none."], "caution": "The crystal's structure or ground state is in some doubt; see the notes after the results.", "structure": {"cell": {"a": 3.701, "b": 3.767, "c": 11.911}, "sites": [["Os", "2a", 0, 0, 0], ["O", "2b", 0, 0.5, 0.5], ["Br", "4j", 0.5, 0, 0.3577]], "relaxed_in": "r²SCAN+rVV10", "starting_structure": "a calculated one from the Open Quantum Materials Database"}, "values": {"band_gap_eV": 1.7, "gap_type": "indirect", "least_direct_gap_eV": 1.76, "band_gap_with_spin_orbit_eV": null, "sizes_of_the_largest_moments_within_atomic_spheres_μB": {"Os": 0.57}}, "ground_state": {"method": "r²SCAN+rVV10", "program": "dft", "energy_above_hull_meV_per_atom": 0, "band_gap_eV": 0.49, "magnetic_order": "antiferromagnetic"}, "notes_on_the_results": {"notes": ["The remaining notes are on the crystal's structure and ground state.", "The ground state leaves out spin–orbit coupling, which is strong on Os, and can change or remove the moments, and with them the order and any gap.", "By the formula's charges, its Os has four 5d electrons, and in an octahedron spin–orbit coupling usually leaves such an ion with no moment (J = 0). So the real crystal may well have no moments on Os, and no order of them. In our tests K₂OsBr₆ and Ba₂YIrO₆ kept their moments even with the coupling, though both are really non-magnetic (Warzanowski et al., doi:10.1103/PhysRevB.108.125120, 2023; and Hammerath et al., arXiv:1707.06027, 2017)."]}, "run_times": {"this_property": ["HSE06 single point with band energies (8 atoms, 60 k-points, bands at 7 k-points, spin-polarised): 30 s on 16 vCPUs (AMD EPYC)."]}}